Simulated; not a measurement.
{"formula": "Sc3CrMn8", "space_group": "P1", "property": "magnetic ground state among collinear orders", "method": {"name": "r²SCAN", "program": "dft", "known_error": "On metals of V to Ni other than oxides and halides in our tests, it told rightly whether a magnet has a net moment or is an antiferromagnet in 82 of 96, made strong magnets' net moments 14% too large on average, and gave moments to 13 of 22 that have no magnetic order. Its competing phases and elements may have used any of our builds. Put on one zero, their energies agreed within 0.13 meV per atom in nine of ten, but about one magnetic run in fifty ended in another state."}, "notes": ["The moments are spins alone, and a site's is that within a sphere whose radius is about 0.4 of its atom's shortest bond.", "A label such as Sc1 counts that element's sites, in the structure's order.", "r²SCAN puts the magnetic metals Cr, Fe and Co too low in energy beside many of their compounds, so one that has been made can seem unstable, most of all where that element is among its competing phases.", "Plain r²SCAN's moments in the antiferromagnetic metals that we tested were about right where the measured ones are large, but 1 to 2 μB too high where those are about 2 μB or less. Plain r²SCAN also gives moments, small or large, to many metals that have no magnetic order.", "r²SCAN's large moments on Mn made several metals' volumes over 5% too large in our tests."], "caution": "Some of these results are doubtful; see the notes after them.", "structure": {"cell": {"a": 5.2, "b": 5.221, "c": 9.002, "alpha": 89.89, "beta": 73.26, "gamma": 60.46}, "sites": [["Sc", "1a", 0, 0, 0], ["Sc", "1a", 0.0102, 0.4885, 0.4849], ["Sc", "1a", 0.252, 0.868, 0.6202], ["Cr", "1a", 0.2743, 0.3792, 0.1075], ["Mn", "1a", 0.1213, 0.9122, 0.3088], ["Mn", "1a", 0.1285, 0.4257, 0.8103], ["Mn", "1a", 0.6056, 0.9566, 0.296], ["Mn", "1a", 0.6091, 0.9313, 0.812], ["Mn", "1a", 0.6199, 0.4374, 0.3088], ["Mn", "1a", 0.6243, 0.4386, 0.802], ["Mn", "1a", 0.6456, 0.1754, 0.5564], ["Mn", "1a", 0.6549, 0.6747, 0.0581]], "relaxed_in": "r²SCAN", "starting_structure": "a calculated one from the Alexandria database"}, "values": {"magnetic_order": "antiferromagnetic", "kind_of_order_is_decided_in_this_method": true, "net_moment_μB_per_formula_unit": 0.0, "site_moments_μB": {"Sc1": [0.03, -0.03], "Sc2": [0.05, -0.05], "Cr": [3.62, -3.62], "Mn8": [3.55, -3.55], "Mn7": [3.48, -3.48], "Mn3": [3.46, -3.46], "Mn5": [3.54, -3.54], "Mn1": [3.54, -3.54], "Mn6": [3.58, -3.58], "Mn4": [3.53, -3.53], "Mn2": [3.51, -3.51]}, "list_of_orders": [{"order": "the ground state's order (spins opposed in 2/3 of the Mn–Mn pairs at 2.59 Å)", "energy_meV_per_magnetic_atom": -302}, {"order": "spins opposed in 62% of the Mn–Mn pairs at 2.59 Å", "energy_meV_per_magnetic_atom": -286}, {"order": "spins opposed in 48% of the Mn–Mn pairs at 2.59 Å", "energy_meV_per_magnetic_atom": -266}, {"order": "spins opposed in 52% of the Mn–Mn pairs at 2.59 Å", "energy_meV_per_magnetic_atom": -256}, {"order": "Cr opposed to Mn", "energy_meV_per_magnetic_atom": -211}, {"order": "parallel spins on Cr and Mn with Sc opposed", "energy_meV_per_magnetic_atom": 0}]}, "ground_state": {"method": "r²SCAN", "program": "dft", "energy_above_hull_meV_per_atom": 58}, "notes_on_the_results": {"notes": ["By their coarse meshes of k-points, the list's energies can be several meV off.", "The crystal's relaxation began in space group R3m with 12 atoms in the primitive cell, and didn't keep that symmetry.", "Spins are opposed in all of the Mn3–Mn8 pairs at 2.48 Å and in all of the Mn2–Mn8 pairs at 2.53 Å.", "This is the lowest state found from 92 collinear starts. The list's distances and energies, per Cr or Mn atom, are from rougher runs with fewer k-points, on one structure from earlier in the search, far from the final one. With the two compared states relaxed and with the full k-points, this state lies 48 meV per Cr or Mn atom below the state that parallel spins led to. Some spins of a parallel start turned over by themselves, so there is no relaxed parallel state to compare with. The list leaves out further states, from −253 up.", "By our own fit to the orders' energies, the couplings compete. So a non-collinear order, which this search leaves out, may be lower."]}}